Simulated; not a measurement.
{"formula": "Cu2MgSnTe4", "space_group": "I-4", "property": "Mössbauer parameters", "of": {"nucleus": "119Sn"}, "method": {"name": "r²SCAN+rVV10", "program": "dft", "known_error": "In our tests its isomer shifts missed 27 measured ones by 0.12 mm/s on average, and its splittings were typically a quarter off, and too large for tin(II)."}, "notes": ["The parameters are for atoms at rest. Velocities are for the γ ray of 23.87 keV. The splitting has the sign of eQVzz, for the excited level's tabulated quadrupole moment Q of −132 mb (Stone, IAEA, INDC(NDS)-0833, 2021).", "The isomer shift is against CaSnO₃ or SnO₂, from the density at the nucleus by a straight line that is fitted to the measured shifts of 27 sites. How well it ranks similar crystals hasn't been tested.", "Spin–orbit coupling is left out, which can move the gradients at and beside Sn and Te. In our tests it moved some heavy elements' by next to nothing, and Bi's in Bi₂Se₃ by over half.", "The remaining notes are on the crystal's structure and ground state.", "The ground state's two gaps alone don't show whether spin–orbit coupling has inverted the bands.", "r²SCAN+rVV10 puts Cu's and Ag's filled d levels too high, so such a compound's gap is typically 0.6 to 1.1 eV too narrow, and can close.", "With spin–orbit coupling a gap in r²SCAN+rVV10 is usually too narrow, unless the bands are inverted, so it needn't be nearer the real one than the gap without."], "structure": {"cell": {"a": 6.178, "c": 12.358}, "sites": [["Cu", "2a", 0, 0, 0], ["Cu", "2c", 0, 0.5, 0.25], ["Mg", "2b", 0, 0, 0.5], ["Sn", "2d", 0, 0.5, 0.75], ["Te", "8g", 0.2196, 0.2509, 0.1233]], "relaxed_in": "r²SCAN+rVV10", "starting_structure": "a calculated one from the Open Quantum Materials Database"}, "values": {"sites": {"Sn": {"isomer_shift_mm_per_s": 2.07, "quadrupole_splitting_mm_per_s": -0.02, "Vzz_1e21_V_per_m2": 0.28, "asymmetry": 0, "Vzz_axis": "along c"}}}, "ground_state": {"method": "r²SCAN+rVV10", "program": "dft", "energy_above_hull_meV_per_atom": 30, "magnetic_order": "none"}, "notes_on_the_results": {"notes": ["By Löwdin's projections, Sn's valence shell holds 1.45 s and 2.23 p electrons, of which the p orbital along the axis of Vzz holds 0.75 electrons, and the two across it 0.74 each on average. These counts move charge from anions to cations, so they compare only between sites with like neighbours, and to about 0.03 electron. In our tests an imbalance of under 0.2 electron followed the gradient poorly. In a few test crystals an s electron was worth about +3.6 mm/s of shift, and a p electron −0.4."]}, "run_times": {"this_property": ["r²SCAN+rVV10 single point with electric field gradients (8 atoms, 144 k-points): 34 s on 4 vCPUs (AMD EPYC).", "r²SCAN+rVV10 single point (8 atoms, 144 k-points): 49 s on 4 vCPUs (AMD EPYC).", "Together these used 5.5 vCPU-minutes."]}}